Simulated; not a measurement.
{"formula": "Na3Cr3TiSe8", "space_group": "R-3m", "property": "refractive index and optical absorption", "method": {"name": "r²SCAN by independent particles, moved to HSE06's gap, without excitons, local fields, phonons or spin–orbit coupling", "program": "dft", "known_error": "We have no test on magnets, and in our tests on 54 other crystals with direct gaps over 1.2 eV, it missed the refractive index measured below the gap by 3% on average."}, "notes": ["In a magnet one shift for all transitions is crude, and those within an ion's own shell, which colour many such crystals, are missing.", "HSE06 can open a false gap in a magnetic chalcogenide, pnictide or intermetallic compound of V, Cr, Fe, Co or Ni that is really a metal, or make a real gap far too wide: in one of our tests three times the measured one.", "The onsets share the error of HSE06's gap. In our tests on 44 magnetic insulators of 3d metals, HSE06 missed the measured gap, mostly an edge of absorption, by 0.7 eV on average, and was usually too wide.", "The remaining notes are on the crystal's structure and ground state.", "r²SCAN can choose the wrong magnetic order, or give one to a crystal that really has none."], "caution": "Some of these results are doubtful; see the notes after them.", "values": {"refractive_index_at_long_wavelengths": 3.03, "electronic_permittivity": 9.2, "refractive_index_at_589_nm": 3.19, "refractive_index_at_589_nm_by_polarisation": {"across c": 3.28, "along c": 3.02}, "birefringence_at_long_wavelengths": 0.66, "birefringence_at_589_nm": 0.264, "abbe_number": null, "onset_of_direct_absorption_at_1_per_μm_eV": 1.2, "onset_above_band_gap_eV": 0.13, "onset_of_direct_absorption_at_10_per_μm_eV": 1.32, "direct_absorption_at_589_nm_per_μm": 8.7, "efficiency_of_an_ideal_solar_cell_0.5_μm_thick_by_direct_absorption_percent": 28.3}, "structure": {"cell": {"a": 7.405, "c": 20.745}, "sites": [["Na", "9d", 0.5, 0, 0.5], ["Cr", "9e", 0.5, 0, 0], ["Ti", "3a", 0, 0, 0], ["Se", "6c", 0, 0, 0.2664], ["Se", "18h", 0.165, 0.835, 0.5982]], "relaxed_in": "r²SCAN", "starting_structure": "a calculated one from the Alexandria database"}, "ground_state": {"method": "r²SCAN", "program": "dft", "energy_above_hull_meV_per_atom": 10, "magnetic_order": "ferromagnetic", "kind_of_order_is_decided_in_this_method": false}, "notes_on_the_results": {"notes": ["Every transition is moved up by 0.54 eV, which makes the least direct gap 1.20 eV, as in HSE06. The band gap in HSE06 is 1.07 eV, and without phonons nothing is absorbed between the two.", "The transition across r²SCAN's least direct gap, at Γ, is weak: its Kane energy 2|p|²/m is 0.43 eV, as a mean over polarisations (0.64 across c and 0.00 along c). Several states lie at each end, and the Kane energy is summed over those at one end. The first transition at that point whose mean Kane energy is 1 eV or more lies 0.17 eV higher.", "Some polarisation reaches 1 per μm at 1.20 eV, and at 1.87 eV all of them do, a spread of 0.67 eV. By axis, it is first reached at 1.20 eV across c and 1.87 eV along c.", "Up to 8 eV, the mean ε₂, smoothed by 0.1 eV, has peaks of 6.8 at 1.5 eV and 9.8 at 4.6 eV.", "Light of 589 nm lies above the direct gap, so the index there is the real part of a complex one, which we haven't tested and which can change fast with the wavelength. The mean index rises by 0.3160 from 656 to 486 nm, for an Abbe number of 7.0, which doesn't count, since the crystal absorbs at or near those wavelengths.", "Sunlight (AM1.5G) offers 45.0 mA/cm² above the band gap of 1.07 eV, of which a film 500 nm thick on a mirror, with no reflection at its front, absorbs 39.8 by direct transitions. With only the radiative loss of a perfect absorber with that gap, a film's efficiency would be 28.3%.", "The remaining notes are on the crystal's structure and ground state.", "The magnetic order is undecided, since the lowest states are too close to rank with confidence.", "Without a U, the gap in r²SCAN of a compound with moments on an open d shell can be several times too narrow."]}, "run_times": {"this_property": ["HSE06 single point with band energies, 2 runs (15 atoms, 25 k-points, bands at 4 k-points, spin-polarised): 92 s to 1.9 min each on 16 vCPUs (Intel Xeon).", "PBEsol+U single point, 6 runs (15 atoms, 2×2×2 k-mesh, spin-polarised): 12 to 33 s each on 4 vCPUs (Intel Xeon), summing to 1.9 min.", "PBEsol+U search for the lowest filling of the orbitals (15 atoms, 2×2×2 k-mesh, spin-polarised, light settings): 21 s on 4 vCPUs (Intel Xeon).", "r²SCAN single point with independent-particle optics (15 atoms, 128 k-points, 191 bands, k·p interpolation between the k-points, spin-polarised): 47 s on 16 vCPUs (Intel Xeon).", "r²SCAN single point with independent-particle optics (15 atoms, 128 k-points, 1 k-point for the optics, 42 empty bands, spin-polarised): 52 s on 16 vCPUs (Intel Xeon).", "Together these used 91 vCPU-minutes."]}}